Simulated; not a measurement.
{"property": "core-level binding energies and their shifts (XPS)", "surface": "TiN(111), with a full layer of O in the places of the next N, and H on one O in three", "species": "HNMe2 (dimethylamine), adsorbed whole. Its N is bonded to 1 H of the surface. It accepts 1 hydrogen bond.", "structure_from": "r²SCAN+rVV10 in our DFT code relaxed it, after a search with a learned potential. It's the lowest structure found in which the adsorbate stays whole, but the search also met a lower product of a reaction. In that functional it lies at -0.97 eV from the clean slab and the free adsorbate.", "series": ["Core levels after adsorption of ammonia and the methylamines on TiN(111), with a full layer of O in the places of the next N, and H on one O in three, changing the number of methyl groups", "Core levels after adsorption of HNMe2 on the metals, nitrides and oxides that meet in selective deposition, changing the surface", "Core levels after adsorption of HNMe2 on TiN(111), changing how the surface is ended"], "slab": "The slab was cut from the bulk crystal, with 7 atomic layers, of which 4 are Ti. The lowest 3 are held at the bulk's places. A held layer of O covers its back. Here its cell has 48 Ti, 37 N, 24 O, 11 H and 2 C in all, on 0.93 nm², which makes 1.08 of the added species per nm². The full, ordered layer is an idealised ending.", "definition": "A binding energy is the energy that takes one electron out of that atom's core shell, with the other electrons relaxed and the nuclei held, as in the main line of an X-ray photoelectron spectrum (XPS). It counts from the Fermi level. For a shift from a gas, the clean face's work function is added. A shift is this line less the other, so that a positive one is a higher binding energy. Its initial-state part is the change in the depth of the shell's Kohn–Sham level without a hole, and its final-state part is the rest, which is negative where the hole is better screened. Satellites, multiplets and vibrations are left out.", "method": "Plane-wave PAW DFT in VASP 6.6.1, in r²SCAN, RPBE and PBEsol, all on that one structure, with a cutoff of 450 eV, real-space projectors, Gaussian smearing of 0.15 eV, a shifted 3×3 mesh, and the Coulomb kernel cut off across the vacuum. The PAW files are Ti_sv, N_GW, O, H and C. Each energy is the difference of two self-consistent total energies, with and without the hole (ΔSCF). The hole is spherical and has no spin, and the rest of the core is frozen. The runs have no spin. The electron goes to the Fermi level. Our own classical correction, for a charge and its mirror image with the calculated dipole, takes out the repulsion of the hole's periodic images. Charges are Bader's, from critic2, and count the hole's own. They're only a rough guide to a shift, since a hole makes its atom's basin swell, and the border between two atoms of one element moves easily. So a species' gain of Bader electrons overstates what the hole draws from the slab, most of all where its atom is bonded to the surface. A bond here is a distance within about 0.4 Å of the sum of two covalent radii.", "scale": "The calculation gives only differences, so each functional is made to match one measured line of each element, which no shift depends on: N 1s at 405.52 eV in NH3 gas (as given by Jana and Herbert, 2023); C 1s at 290.84 eV in CH4 gas (as given by Wang and Chong, 2025); Ti 2p3/2 at 453.8 eV from the Fermi level in titanium (as given by the X-Ray Data Booklet).", "known_errors": "Our lab check was on faces of metals, clean and with atoms or small molecules. r²SCAN missed 19 measured shifts of the substrate's own top atoms by 0.07 eV on average, or 20% of their mean size (RPBE by 0.06 eV and PBEsol by 0.06 eV), and by 0.1 at most, and had the right sign in 15 of the 15 of 0.2 eV or more. It missed 34 binding energies by 0.20 eV on average, or 0.05% (RPBE by 0.26 eV and PBEsol by 0.27 eV), and by 0.7 at most. In a change of those from one species or surface to another it missed by 0.29 eV, or 23% of the changes' mean size. That met our own marks. It had no case like this one, with such a species on this sort of substrate, so these values' errors may be larger. The scale of Ti is set in a metallic crystal, and carries over to other materials less well. On such scales r²SCAN's binding energies of gases were off from measurements by -0.1 to +0.1 eV for Sn, -1.2 to -0.3 eV for Ti, -1.1 to -0.3 eV for Cr, +0.3 to +0.4 eV for Fe and +0.2 to +0.9 eV for Co (at most 0.3%), and no other element was tested. A distance between such a line and another element's has that error too, and shifts between like compounds should be surer. On the molecules by which we chose the PAW files, r²SCAN's shifts differed on average from those of all-electron PySCF, whose whole core relaxes, by 0.04 eV for N (1%; 8 molecules; 0.02 eV in the final-state part alone), 0.05 eV for C (1%; 10 molecules; 0.03 eV in the final-state part alone) and 0.09 eV for Ti (3%; 3 molecules; 0.10 eV in the final-state part alone). In tests on Al, Cu or Ru, a line moved by 0.02 eV on average and 0.07 at most with the holes twice as far apart, at the same coverage (6 holes, in PBEsol); by 0.01 eV on average and 0.02 at most with a finer k-mesh (6 holes, in PBEsol); by 0.04 eV on average and 0.14 at most with a cutoff of 600 eV and exact projectors (6 holes, in r²SCAN). At the top of a tall species the holes' distance moved one by 0.11 eV. No thicker slab of a metal was tested. No shift of a surface species from a free molecule was checked against measurements, and such a one also has the error of the face's vacuum level. The lines are for this coverage, and include the field of the species in the other cells. In three PBEsol tests outside metals, a quarter of the coverage moved a line by 0.14 to 0.37 eV, or 14 to 27% of the species' change to the vacuum level. A line also depends on its structure: bonds 0.02 Å shorter moved one molecule's Hf 4f by 0.22 eV.", "substrate": {"about": "Its own lines are of a hole in a supercell of 128 atoms of the bulk crystal, at the slab's calculated lattice. The scales' crystals have lattices of their own, so even a pure metal's line can differ a little from the one that sets its scale.", "binding_energy_eV": {"Ti 2p3/2": {"r²SCAN": 454.73, "RPBE": 454.75, "PBEsol": 454.76}, "N 1s": {"r²SCAN": 397.22, "RPBE": 397.22, "PBEsol": 397.43}}, "clean_face's_work_function_eV": {"r²SCAN": 3.48, "RPBE": 3.35, "PBEsol": 3.56}, "work_function_with_the_species_in_r²SCAN_eV": 2.33}, "lines": [{"line": "N 1s", "atom": "N1", "which_is": "N in HNMe2, bonded to 2 H and 2 C", "atoms_like_it_with_itself": 1, "bond_lengths_ang": {"H": [1.01, 1.31], "C": [1.47, 1.47]}, "height_over_the_clean_face's_outermost_heavy_atom_ang": 2.4, "doubt": "With a hole in every cell the work function is under 2 eV, so the species probably draws too many electrons. In one such test, putting the holes twice as far apart cut those by 30%, and the line by 0.11 eV.", "binding_energy_eV": {"r²SCAN": 401.77, "RPBE": 401.64, "PBEsol": 401.7}, "shifts": [{"from": "the substrate's own line", "eV": {"r²SCAN": 4.55, "RPBE": 4.42, "PBEsol": 4.26}, "initial-state_part_in_r²SCAN_eV": 2.08, "final-state_part_in_r²SCAN_eV": 2.47}, {"from": "free HNMe2's N bonded to H and 2 C", "eV": {"r²SCAN": 0.39, "RPBE": 0.15, "PBEsol": 0.29}, "initial-state_part_in_r²SCAN_eV": 2.39, "final-state_part_in_r²SCAN_eV": -2.0}], "in_r²SCAN": {"bader_charge_without_and_with_the_hole_e": [-1.16, -1.24], "species'_gain_of_bader_electrons_with_the_hole": 0.66, "correction_for_the_hole's_images_already_included_eV": -0.01}}, {"line": "C 1s", "atom": "C2", "which_is": "C in HNMe2, bonded to 3 H and N", "atoms_like_it_with_itself": 2, "bond_lengths_ang": {"H": [1.09, 1.09, 1.09], "N": [1.47]}, "height_over_the_clean_face's_outermost_heavy_atom_ang": 2.8, "doubt": "With a hole in every cell the work function is under 2 eV, so the species probably draws too many electrons. In one such test, putting the holes twice as far apart cut those by 30%, and the line by 0.11 eV.", "binding_energy_eV": {"r²SCAN": 287.48, "RPBE": 287.27, "PBEsol": 287.28}, "shifts": [{"from": "free HNMe2's C bonded to 3 H and N", "eV": {"r²SCAN": -0.45, "RPBE": -0.73, "PBEsol": -0.57}, "initial-state_part_in_r²SCAN_eV": 1.19, "final-state_part_in_r²SCAN_eV": -1.64}], "in_r²SCAN": {"bader_charge_without_and_with_the_hole_e": [0.28, -0.86], "species'_gain_of_bader_electrons_with_the_hole": 0.59, "correction_for_the_hole's_images_already_included_eV": -0.01}}], "agreement_of_the_functionals": {"shifts_whose_sign_they_agree_on": 3, "shifts_whose_sign_they_disagree_on": 0, "their_mean_span": "0.27 eV, or 15% of the shifts' mean size"}, "clean_face's_top_atoms'_binding_energies_in_r²SCAN_eV": ["N bonded to 6 Ti, 2.3 Å deep: 397.35"], "structure": {"about": "In Å, with z along the outward normal. The atoms with lines are numbered, and the rest of the species and the slab's nearest atoms follow.", "cell_ang": [[10.347, 0.0, 0.0], [-5.174, 8.961, 0.0], [0.0, 0.0, 24.0]], "atoms": ["N1 0.00 0.00 0.00", "C2 -0.70 -1.24 0.38", "H 0.07 0.01 -1.31", "C -0.71 1.23 0.39", "H -0.11 -2.09 0.03", "H -0.86 -1.30 1.46", "H -1.65 -1.26 -0.15", "H 0.95 0.00 0.36", "H -0.13 2.09 0.05", "H -0.87 1.27 1.47", "H -1.67 1.24 -0.14", "O 0.04 0.02 -2.46", "O -2.54 -1.47 -2.49", "O -2.54 1.51 -2.49", "O 0.04 -2.96 -2.49", "O 0.04 3.00 -2.49", "Ti 0.93 -1.51 -3.52", "Ti 0.93 1.55 -3.51", "Ti -1.73 0.02 -3.52", "O 2.62 -1.47 -2.49", "O 2.62 1.51 -2.49", "H 2.62 4.49 -1.43"]}, "run_times": ["the ground state of a slab in VASP, in PBEsol and then RPBE and then r²SCAN (122 atoms): 4,582 s on 16 vCPUs (AMD EPYC).", "a core hole of a slab in VASP, in PBEsol and then RPBE and then r²SCAN, 2 runs (122 atoms): 3,570 to 4,577 s each on 16 vCPUs (AMD EPYC)."]}